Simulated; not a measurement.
{"formula": "RbIO2F2", "space_group": "Pca2_1", "property": "band gap", "method": {"name": "HSE06, without phonons or spin–orbit coupling, but for the values that name the coupling", "program": "dft"}, "notes": ["The change that spin–orbit coupling makes to the gap is from HSE06 made self-consistent with it.", "Coordinates of k are in the reciprocal axes of the conventional cell."], "structure": {"cell": {"a": 8.529, "b": 6.189, "c": 8.615}, "sites": [["Rb", "4a", 0.2096, 0.0343, 0], ["I", "4a", 0.0046, 0.4452, 0.2792], ["O", "4a", 0.034, 0.6335, 0.9747], ["O", "4a", 0.2028, 0.3569, 0.2571], ["F", "4a", 0.0692, 0.852, 0.7052], ["F", "4a", 0.0725, 0.7412, 0.3491]], "relaxed_in": "r²SCAN", "starting_structure": "a calculated one from the Materials Project"}, "values": {"band_gap_eV": 5.7, "gap_type": "direct", "valence_top_at": "zone-boundary point k = (0, 0.5, 0)", "conduction_bottom_at": "zone-boundary point k = (0, 0.5, 0)", "least_direct_gap_eV": 5.7, "band_gap_with_spin_orbit_eV": 5.47, "gap_type_with_spin_orbit": "indirect, but nearly direct", "least_direct_gap_with_spin_orbit_eV": 5.48}, "ground_state": {"method": "r²SCAN", "program": "dft", "energy_above_hull_meV_per_atom": 0, "band_gap_eV": 4.75, "band_gap_with_spin_orbit_eV": 4.52, "magnetic_order": "none"}, "notes_on_the_results": {"notes": ["The valence bands are as high at Γ, to within 0.01 eV."], "on_the_method": {"known_error": "In our tests on crystals other than halides to which it gave 4 to 6 eV, HSE06 missed 14 measured band gaps by 0.4 eV on average, nearly always too narrow, and 28 edges of absorption by as much, either way."}}, "run_times": {"this_property": ["HSE06 single point with band energies, 2 runs (24 atoms): 45 s (12 k-points, bands at 3 k-points) and 74 s (3×3×3 k-mesh, bands at 8 k-points) on 16 vCPUs (AMD EPYC).", "HSE06+SOC single point with band energies (24 atoms, 12 k-points, bands at 3 k-points): 3.3 min on 32 vCPUs (AMD EPYC).", "Together these used 2.3 vCPU-hours."]}}